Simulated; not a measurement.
{"formula": "LaAlO3", "space_group": "R-3c", "property": "a dopant's or impurity's charge states, levels and formation energy", "of": {"defect": "Ce on Al's site"}, "series": ["Guests on Al's site in LaAlO3 (R-3c)", "Ce on Al's site in different crystals"], "results": {"r²SCAN": {"method": {"name": "r²SCAN supercell at one k-point, searched from several starting structures in PBEsol, corrected for its size, and set against HSE06's band edges, with the energies of the states that are stable or nearly so from a larger supercell of 200 atoms", "program": "VASP 6.6.1 for the supercells and the alignment of the band edges, and our DFT code for the host's permittivities, gap in HSE06 and competing phases, with our own scripts for the search, the relaxations and the size correction", "known_error": "Levels of a 4f shell weren't checked against measurement. In r²SCAN, Eu's lay 1.1 and 2.9 eV nearer the valence band, in two crystals, than an empirical model of spectra puts them. Formation energies were checked only for 8 interstitial 3d metals in Si, and were 0.43 eV (16%) from measured ones on average, and mostly too low.", "formation_energies": "They are VASP's, all lowered by 0.02 eV, which is our DFT code's difference from it on single points at a charge of +1, each with its own elements. That is because VASP's PAW files here are lighter."}, "values": {"host_band_gap_in_HSE06_eV": 5.32, "stable_charges": [1, 0], "further_charges_may_be_stable": true, "transition_levels": [{"charges": "+1/0", "above_valence_band_eV": 4.32, "below_conduction_band_eV": 1.0}], "formation_energy_with_fermi_level_at_valence_band_top_eV": {"+1": 0.37, "0": 4.69, "-1": 10.38, "-2": 16.07}, "formation_energy_with_fermi_level_in_mid_gap_eV": 3.03, "growth_for_these_energies": {"favours_the_defect": "most", "chemical_potentials_from_elements_at_0_K_eV": {"Ce": -2.09, "Al": -1.78}, "in_equilibrium_with": ["solid Ce₂O₃ from the Materials Project", "solid La₅Ce₃O₁₂ (structure by analogy)"]}, "unpaired_electrons": {"+1": 0, "0": 1}, "capture_of_a_carrier": {"charge_before": 0, "captures": "hole", "zero_phonon_line_eV": 4.32, "relaxation_energy_eV": 0.84, "mean_phonon_energy_meV": 87, "huang_rhys_factor": 9.7, "classical_barrier_to_nonradiative_capture_eV": 3.58, "emission_peak_if_radiative_eV": 3.47, "emission_width_at_300_K_eV": 0.66}}, "bader_charges": {"method": "Bader's partition of r²SCAN's density in our DFT code, on VASP's structures and spins, in units of e. They are usually much smaller than formal charges.", "by_the_cell's_charge": {"+1": {"guest": 2.26, "atom_that_it_replaces": 2.6, "nearest_neighbours": [{"element": "O", "count": 6, "mean_charge": -1.42, "in_the_perfect_crystal": -1.58}]}, "0": {"guest": 1.99, "atom_that_it_replaces": 2.6, "nearest_neighbours": [{"element": "O", "count": 6, "mean_charge": -1.47, "in_the_perfect_crystal": -1.58}]}}}, "second_code": {"method": "Our DFT code repeated the stable states in r²SCAN as single points on VASP's structures and spins, with its own PAW files and its own energies of the elements. It then searched each for a lower electronic state, with the spin free and the atoms held. The structures, the band edges, any change in a larger supercell and any hydrogen-like estimate are taken from the first calculation, so those aren't checked.", "levels_above_valence_band": {"(+1/0)": {"VASP_eV": 4.32, "dft_eV": 4.31, "difference_as_percent_of_the_gap": -0.2}}, "formation_energy_from_the_elements_in_mid_gap": {"VASP_eV": 2.73, "dft_eV": 2.72, "difference_as_percent": -0.6}, "search_by_charge": {"+1": "It found no state more than 0.05 eV lower.", "0": "It found no state more than 0.05 eV lower."}}, "g0w0": {"method": "Our DFT code ran G₀W₀ from r²SCAN, without spin–orbit coupling, on the host's own cell, with a k-mesh of 3×3×3, and on the defect's closed shells, with the supercell's 80 sites and one k-point. A closed shell's quasiparticle gives the level with the atoms held, and our own code corrects that for the cell's size, taking its charge as a point. VASP's energy of the relaxation that follows is added where an electron leaves, and subtracted where one arrives. A level that takes several electrons at once is the mean of its steps. These levels weren't converged in the cell's size or checked against measurements, and a d or f level can depend strongly on the functional from which G₀W₀ starts.", "host's_gap_eV": 5.89, "levels": {"(+1/0)": {"r²SCAN's_level_as_percent_of_HSE06's_gap": 81, "G₀W₀'s_level_above_its_valence_band_eV": 4.5, "as_percent_of_its_gap": 76, "steps": [{"from_charge": 1, "to_charge": 0, "G₀W₀'s_level_with_the_atoms_held_eV": 5.31, "r²SCAN's_relaxation_energy_eV": 0.73, "change_in_a_larger_supercell_eV": -0.08}]}}}}, "HSE06": {"method": {"name": "HSE06 supercell at one k-point, with the atoms relaxed from where r²SCAN left them after a search in PBEsol, and corrected for its size, with r²SCAN's changes of energy in a larger supercell of 200 atoms", "program": "Our DFT code, after the semilocal runs in VASP 6.6.1, with our own scripts for the search, the relaxations and the size correction", "known_error": "Levels of a 4f shell weren't checked against measurement. In r²SCAN, Eu's lay 1.1 and 2.9 eV nearer the valence band, in two crystals, than an empirical model of spectra puts them."}, "values": {"host_band_gap_eV": 5.48, "stable_charges": [1, 0], "further_charges_may_be_stable": true, "transition_levels": [{"charges": "+1/0", "above_valence_band_eV": 4.17, "below_conduction_band_eV": 1.3}], "capture_of_a_carrier": {"charge_before": 0, "captures": "hole", "zero_phonon_line_eV": 4.17, "relaxation_energy_eV": 1.07, "mean_phonon_energy_meV": 90, "huang_rhys_factor": 11.9, "classical_barrier_to_nonradiative_capture_eV": 2.26, "emission_peak_if_radiative_eV": 3.11, "emission_width_at_300_K_eV": 0.75}}}, "DD-RSH-CAM": {"method": {"name": "DD-RSH-CAM supercell at one k-point, with the atoms relaxed from where r²SCAN left them after a search in PBEsol, and corrected for its size, with r²SCAN's changes of energy in a larger supercell of 200 atoms", "program": "Our DFT code, after the semilocal runs in VASP 6.6.1, with our own scripts for the search, the relaxations and the size correction", "known_error": "Levels of a 4f shell weren't checked against measurement. In r²SCAN, Eu's lay 1.1 and 2.9 eV nearer the valence band, in two crystals, than an empirical model of spectra puts them."}, "values": {"host_band_gap_eV": 6.42, "stable_charges": [1, 0], "further_charges_may_be_stable": true, "transition_levels": [{"charges": "+1/0", "above_valence_band_eV": 5.05, "below_conduction_band_eV": 1.37}], "capture_of_a_carrier": {"charge_before": 0, "captures": "hole", "zero_phonon_line_eV": 5.05, "relaxation_energy_eV": 1.11, "mean_phonon_energy_meV": 91, "huang_rhys_factor": 12.3, "classical_barrier_to_nonradiative_capture_eV": 3.47, "emission_peak_if_radiative_eV": 3.93, "emission_width_at_300_K_eV": 0.77}}}}, "agreement": "The functionals r²SCAN, HSE06 and DD-RSH-CAM agree that this defect can turn positive (a donor level), and that it is stable at a charge of +1 and 0. A level counts here however deep it is, and needn't dope the crystal. Further charges may be stable in each. The one level that can be compared is (+1/0): r²SCAN, HSE06 and DD-RSH-CAM put it 81%, 76% and 79% of the way up their gaps, and differ by 5% of the gap. These results aren't independent: the hybrids start from r²SCAN's structures and spins, or from each other's, and try no other charge, and r²SCAN takes HSE06's band edges.", "formation_energy_from_the_elements_in_mid_gap": {"about": "The guest comes from its element at 0 K, and any atom that it replaces returns to its own, so no compound limits their chemical potentials. The Fermi level is in the middle of HSE06's gap, and each method has its own lowest charge there. The elements have r²SCAN's structures and magnetic orders in each method, but for weak moments and moves worth under 0.05 eV, and any change that r²SCAN found in a larger supercell is added in each. Unless it's noted otherwise, the r²SCAN and rev-vdW-DF2 values are VASP's, shifted by our DFT code's difference from it on single points in r²SCAN. The HSE06 value comes from the same code and supercells as its levels, with no dispersion forces. The rev-vdW-DF2 value comes from single points in VASP on r²SCAN's structures and spins, at each charge within 0.5 eV of the lowest in r²SCAN. HSE06's and rev-vdW-DF2's formation energies haven't been checked against measurements. HSE06's value rests on elemental Ce, and a hybrid is poorly suited to a metal with partly filled d bands.", "r²SCAN": {"program": "VASP, shifted towards our DFT code", "charge": 1, "energy_eV": 2.72}, "HSE06": {"program": "our DFT code", "charge": 1, "energy_eV": 1.98, "by_charge_with_fermi_level_at_valence_band_top_eV": {"+1": -0.76, "0": 3.42}}, "rev-vdW-DF2": {"program": "VASP, shifted towards our DFT code", "charge": 1, "energy_eV": 2.89}, "agreement": {"on_the_sign": "they agree", "spread_eV": 0.91, "spread_as_percent_of_the_mean_size": 36}}, "explaining_quantities": {"about": "These are for the first supercell, and the charges that came out stable, except those whose energy is only an estimate. Each functional relaxes from the last one's structure, and stops once it's predicted to gain under 8 meV more (16 in r²SCAN, after its first step), so distances may be a few hundredths of an Å off its own minimum, or still the last one's. One k-point can split bonds that should be equal, by as much as 6% for a soft centre in a narrow gap, and so a splitting of that size doesn't show a real distortion. A guest's move off its site may be false too. Orbitals are Kohn–Sham ones at the supercell's one k-point, which misses the band edges, and count from that functional's own valence-band top with no correction for the cell's charge, so they aren't transition levels. The nearest atoms needn't all be bonded.", "host_band_edges_on_r²SCAN's_structure_with_the_mean_potentials_aligned": {"r²SCAN": {"valence_band_top_eV": 0.0, "conduction_band_bottom_eV": 4.39}, "HSE06": {"valence_band_top_eV": -0.78, "conduction_band_bottom_eV": 4.54}}, "host_static_permittivity_in_r²SCAN_principal_values": [26.1, 26.1, 29.2], "r²SCAN": {"moments_and_shares": "within VASP's atomic spheres", "nearest_atoms_of_the_replaced_atom_Å": {"O": [1.9, 1.9, 1.9, 1.9, 1.9, 1.9]}, "by_charge": {"+1": {"nearest_atoms_Å": {"O": [2.12, 2.12, 2.13, 2.13, 2.13, 2.13]}, "guest_off_its_site_Å": 0.0, "largest_move_of_a_host_atom_Å": 0.29, "the_cell's_moment_μB": 0, "highest_filled_orbital": {"eV": -0.03, "percent_on_the_guest": 4}, "lowest_empty_orbital": {"eV": 2.97, "percent_on_the_guest": 98}}, "0": {"nearest_atoms_Å": {"O": [2.17, 2.17, 2.17, 2.17, 2.18, 2.18]}, "guest_off_its_site_Å": 0.0, "largest_move_of_a_host_atom_Å": 0.35, "the_cell's_moment_μB": 1, "moment_on_the_guest_μB": 0.84, "highest_filled_orbital": {"eV": 4.52, "percent_on_the_guest": 88}, "lowest_empty_orbital": {"eV": 4.91, "percent_on_the_guest": 2}}}}, "HSE06": {"moments_and_shares": "Hirshfeld's and Voronoi's, in our DFT code", "nearest_atoms_of_the_replaced_atom_Å": {"O": [1.9, 1.9, 1.91, 1.91, 1.91, 1.91]}, "by_charge": {"+1": {"nearest_atoms_Å": {"O": [2.11, 2.12, 2.12, 2.12, 2.12, 2.12]}, "guest_off_its_site_Å": 0.0, "largest_move_of_a_host_atom_Å": 0.27, "the_cell's_moment_μB": 0, "highest_filled_orbital": {"eV": -0.05, "percent_on_the_guest": 2}, "lowest_empty_orbital": {"eV": 5.0, "percent_on_the_guest": 89}}, "0": {"nearest_atoms_Å": {"O": [2.18, 2.18, 2.18, 2.19, 2.19, 2.19]}, "guest_off_its_site_Å": 0.0, "largest_move_of_a_host_atom_Å": 0.35, "the_cell's_moment_μB": 1, "moment_on_the_guest_μB": 0.95, "highest_filled_orbital": {"eV": 4.03, "percent_on_the_guest": 91}, "lowest_empty_orbital": {"eV": 6.12, "percent_on_the_guest": 1}}}}, "DD-RSH-CAM": {"moments_and_shares": "Hirshfeld's and Voronoi's, in our DFT code", "nearest_atoms_of_the_replaced_atom_Å": {"O": [1.9, 1.9, 1.9, 1.9, 1.91, 1.91]}, "by_charge": {"+1": {"nearest_atoms_Å": {"O": [2.11, 2.12, 2.12, 2.12, 2.12, 2.12]}, "guest_off_its_site_Å": 0.0, "largest_move_of_a_host_atom_Å": 0.27, "the_cell's_moment_μB": 0, "highest_filled_orbital": {"eV": -0.06, "percent_on_the_guest": 2}, "lowest_empty_orbital": {"eV": 7.06, "percent_on_the_guest": 5}}, "0": {"nearest_atoms_Å": {"O": [2.18, 2.18, 2.18, 2.19, 2.19, 2.19]}, "guest_off_its_site_Å": 0.0, "largest_move_of_a_host_atom_Å": 0.35, "the_cell's_moment_μB": 1, "moment_on_the_guest_μB": 0.97, "highest_filled_orbital": {"eV": 3.33, "percent_on_the_guest": 94}, "lowest_empty_orbital": {"eV": 7.16, "percent_on_the_guest": 0}}}}}, "structure": {"host": {"relaxed_in": "r²SCAN", "relaxed_by": "our DFT code", "cell": {"a": 5.369, "c": 13.111}, "sites": [["La", "6a", 0, 0, 0.25], ["Al", "6b", 0, 0, 0], ["O", "18e", 0.47, 0, 0.25]], "starting_structure": "a measured one from the Crystallography Open Database"}, "defect_in_r²SCAN": {"supercell_vectors_Å": [[-5.369, 3.1, 8.74], [-5.369, -3.1, -8.74], [0.0, -6.199, 8.74]], "the_16_nearest_atoms_from_the_guest_by_charge_Å": {"+1": [["O", 1.31, -1.17, 1.2], ["O", -1.66, -0.53, 1.22], ["O", -1.31, 1.17, -1.2], ["O", 0.37, 1.72, 1.2], ["O", 1.66, 0.53, -1.23], ["O", -0.37, -1.72, -1.2], ["La", 0.0, 0.0, 3.37], ["La", 0.0, 0.0, -3.37], ["La", -2.81, -1.6, -1.12], ["La", 2.81, 1.6, 1.11], ["La", -2.8, 1.63, 1.11], ["La", 0.02, 3.24, -1.12], ["La", 2.8, -1.64, -1.11], ["La", -0.02, -3.24, 1.12], ["Al", -2.74, -1.57, 2.23], ["Al", 2.74, 1.57, -2.23]], "0": [["O", -1.31, 1.21, -1.24], ["O", 1.31, -1.21, 1.24], ["O", -0.4, -1.76, -1.21], ["O", -1.71, -0.51, 1.24], ["O", 0.4, 1.76, 1.21], ["O", 1.71, 0.51, -1.24], ["La", 0.0, 0.0, 3.32], ["La", 0.0, 0.0, -3.33], ["La", -2.79, -1.59, -1.1], ["La", 2.79, 1.59, 1.1], ["La", 0.02, 3.21, -1.1], ["La", -0.02, -3.21, 1.1], ["La", -2.77, 1.62, 1.1], ["La", 2.78, -1.63, -1.1], ["Al", -2.75, -1.57, 2.23], ["Al", 2.75, 1.57, -2.23]]}}}, "notes": {"on all the methods": ["Charges from +1 to −3 were calculated, in a supercell of 80 atoms whose images lie 10.7 Å apart. There, at one mean-value k-point, away from Γ, VASP relaxed 47 defect structures with PBEsol, and then, with r²SCAN, the best at each charge that the defect held. A relaxation stops, often at its first step in the second functional, once it is predicted to gain under 4 meV more in the first or 8 meV in the second (16 after its first step), and that gain is counted. One that runs out of steps may have up to 50 meV left. The size correction (after Kumagai and Oba) uses a static permittivity of 26 to 29 by axis. Of the structures in PBEsol, 20 began from random distortions, at charges of +1, 0 and −1, and twelve of these came to no usable end. Where PBEsol left other forms near the best there, the lowest few were relaxed in r²SCAN too. Last, five in PBEsol began from the best structure of a nearby charge. That stage found no clearly lower state that is counted.", "Only the nearest neighbours are listed, so longer bonds may be left out.", "Every value leaves out spin–orbit coupling, which in r²SCAN hardly changes the host's gap.", "The host was relaxed with its symmetry kept. On a coarser k-mesh that both codes took, VASP's gap with the supercell's PAW files differs from our DFT code's in HSE06 by +0.005 eV (+0.1%), and in DD-RSH-CAM by +0.012 eV (+0.2%).", "DD-RSH-CAM's share of exact exchange comes from the electronic permittivity in r²SCAN, and wasn't made self-consistent. Fitted to the screening in the random-phase approximation on r²SCAN's bands, its inverse range is 1.53 Å⁻¹.", "The search can still miss a lower structure. In 91 settled defects of a random sample, twelve further random starting structures at each charge that they held lowered the least energy at some Fermi level by over 0.1 eV in 11, in r²SCAN's first supercell. The median of those falls was 0.4 eV (17% of the gap), and the largest 1.9 eV. Counting unstable charges too, 27 of 424 states fell by over 0.1 eV. This record's values include no such further random structures.", "To scale any error here, 0.1 eV is 1.9% of this crystal's gap in HSE06. The tests and other runs of ours that the methods' notes cite mostly used earlier builds of the programs."], "on r²SCAN": ["Aligned by the mean electrostatic potential, HSE06's valence-band top lies 0.78 eV below r²SCAN's, and its conduction-band bottom 0.14 eV above r²SCAN's, whose gap is 4.39 eV with the supercell's settings. Unless it is said below, a deep level stays put while those edges move, so its depth changes by that edge's shift.", "With r²SCAN, VASP also relaxed the states that are stable or nearly so in a larger supercell, of 200 atoms whose images lie 14.2 Å apart, and corrected them likewise. That changed their energies by −0.10 eV at +1 and −0.18 eV at 0. The results include those changes, while the structures and the relaxation that follows a capture are the first cell's. Any other charge takes the change of the nearest one that was repeated. Counting from the valence-band top, the first cell alone gave (+1/0) at 4.40 eV. A still larger cell might move the formation energy by up to as much again, either way.", "No negative state was found to be stable in the gap (though the crossing (0/−1) lies only 0.38 eV inside the conduction band).", "At a charge of +1, it has 6 O at 2.13 Å, where Al had 6 O at 1.90 Å. At a charge of 0, with one unpaired electron and 83% of the atoms' spin on one Ce, it has 6 O at 2.17 Å, where Al had 6 O at 1.90 Å.", "At a charge of 0 the defect can capture a hole from the valence-band top, which frees 4.32 eV. The atoms then move, by 1.4 amu^½ Å in mass-weighted distance, and give 0.84 eV to phonons, so the emission peaks at 3.47 eV. Of that relaxation, 0.39 eV is the correction for the cell's size, mostly for the ions' polarisation beyond it. The motion and its forces are only those within the cell. By the forces that set off that motion, the phonons' mean energy is 87 meV, and so the Huang–Rhys factor is 9.7. That makes the band 0.64 eV wide at half its height in the cold, and 0.66 eV at 300 K. The two states' parabolas cross 3.6 eV up, which is the classical barrier to capture without light. Any error in HSE06's gap passes into these energies. Stiff modes rule the phonons' mean energy, so the Huang–Rhys factor is a lower bound. This isn't the light of a transition within Ce's own d or f shells, which wasn't calculated. The hole is taken from its band's edge, though by this method it first traps itself in this crystal, by 0.36 eV, which would lower the zero-phonon line by as much. In our tests of an earlier version of this method in GaN, emission peaks were 0.15 to 0.9 eV too low, or 4 to 26% of its gap.", "Where Ce has a partly filled d or f shell, its levels are less sure, since r²SCAN misplaces such a shell. Spin–orbit coupling is left out, though it is strong in the f shell of Ce. Much of the conduction-band bottom lies on La, whose 4f levels r²SCAN misplaces, so the defect's levels are less sure than usual. At a charge of −1 the extra electrons spread widely from each of the search's usual starting structures that settled in PBEsol, whose conduction band lies too low. So three distorted starting structures were relaxed again at a k-point where that band lies 0.26 eV higher. The lowest structure that kept those electrons localised wasn't the best at that charge back at the usual k-point. A DX centre isn't ruled out.", "With the Fermi level at the valence-band top, the formation energy is 21.80 eV at a charge of −3. By these runs that charge is never stable, and in a larger cell the defect may not keep it.", "O₂ is taken as no richer than at 1000 K and 1 bar, and all else is at 0 K.", "The supercell's shape and volume were held, and the strain around this Ce reaches its images, so the formation energies may be too high or too low.", "At a charge of −1, where it isn't stable, the last carriers may be the band's own, which only so small a cell holds near the defect. HSE06 often makes so wide a gap too narrow, by a few tenths of an eV or, in the widest, by over 2 eV, so levels may lie further from one edge or both than is given, and one just inside the true gap may be missed. The edges' error also passes into the formation energies of charged states, and of those with a shallow or localised carrier.", "The chemical potentials rest on energies at 0 K in r²SCAN, by our DFT code, of the elements, the host and any competing phases, each relaxed within its symmetry and searched for lower magnetic states in small cells. Those phases were picked from lists of known and predicted crystals by earlier calculations and learned potentials' estimates, so one may have been missed. Unmeasured cells that seem to be only the host with a little of the guest weren't counted.", "The formation energy depends only on the difference between the two chemical potentials, and other pairs may give the same.", "The potentials depend on a compound of which our lists have no measured structure. If it isn't really so stable, the defect would usually cost less."], "on HSE06": ["Our DFT code then relaxed the perfect cell and six of the defect's structures in HSE06, on the same lattice. The perfect cell's atoms moved by up to 0.03 Å, which gained 0.03 eV, and the defect's structures were given the same moves beforehand. The valence-band top and the gap of 5.48 eV are HSE06's by our DFT code for the crystal's own cell, whose atoms were relaxed likewise, but on a k-mesh and with its symmetry kept. That widened the gap by 0.16 eV.", "At each structure's end our DFT code searched for a lower electronic state, with the net spin free. The atoms were held in that search, so it can miss a state that is lower only once they have moved. At a charge of −1 it found a state 0.47 eV lower, with a net moment of 2.0 μB, which isn't counted, since a carrier is in a band or a wide orbital there, which gains too much by exchange with itself in so small a cell. At a charge of −3 the state that counts is that search's, with opposed moments and no net spin, and lies 0.08 eV below the state with no net spin from which the search began, which is part of its gain on relaxing.", "With r²SCAN, VASP also relaxed the states that are stable or nearly so in a larger supercell, of 200 atoms whose images lie 14.2 Å apart, and corrected them likewise. That changed their energies by −0.10 eV at +1 and −0.18 eV at 0. HSE06 wasn't run in that cell, and its energies at those charges are given the same changes. Any other charge takes the change of the nearest one that was repeated.", "As the Fermi level rises through the gap, the defect's charge goes from +1 to 0. (+1/0) lies 4.17 eV above the valence-band top and 1.30 eV below the conduction-band bottom. No negative state was found to be stable in the gap (though the crossing (0/−2) lies only 0.45 eV inside the conduction band).", "Counting from the valence-band top, the study from r²SCAN's energies, in HSE06's gap of 5.32 eV on r²SCAN's structure, has (+1/0) at 4.32 eV.", "At a charge of +1, it has 6 O at 2.12 Å, where Al had 6 O at 1.91 Å. At a charge of 0, with one unpaired electron and 93% of the atoms' spin on one Ce, it has 6 O at 2.18 Å, where Al had 6 O at 1.91 Å.", "The defect's own relaxation in HSE06 gained 0.03 eV at +1, 0.02 eV at 0, 0.11 eV at −1, 0.15 eV at −2 and 0.15 eV at −3.", "At a charge of 0 the defect can capture a hole from the valence-band top, which frees 4.17 eV. The atoms then move, by 1.5 amu^½ Å in mass-weighted distance, and give 1.07 eV to phonons, so the emission peaks at 3.11 eV. Of that relaxation, 0.40 eV is the correction for the cell's size, mostly for the ions' polarisation beyond it. The motion and its forces are only those within the cell. By the forces that set off that motion, the phonons' mean energy is 90 meV, and so the Huang–Rhys factor is 12. That makes the band 0.73 eV wide at half its height in the cold, and 0.75 eV at 300 K. The two states' parabolas cross 2.3 eV up, which is the classical barrier to capture without light. Any error in HSE06's gap passes into these energies. Stiff modes rule the phonons' mean energy, so the Huang–Rhys factor is a lower bound. This isn't the light of a transition within Ce's own d or f shells, which wasn't calculated. This hybrid's light, as it's calculated here, wasn't checked against measurement.", "Where Ce has a partly filled d or f shell, its levels are less sure, since its starting structures and spins come from semilocal functionals, and a hybrid too can misplace such a shell. Spin–orbit coupling is left out, though it is strong in the f shell of Ce. Much of the conduction-band bottom lies on La, whose 4f levels r²SCAN misplaces, so the defect's levels are less sure than usual. At a charge of −1 the extra electrons spread widely from each of the search's usual starting structures that settled in PBEsol, whose conduction band lies too low. So three distorted starting structures were relaxed again at a k-point where that band lies 0.26 eV higher. The lowest structure that kept those electrons localised wasn't the best at that charge back at the usual k-point. A DX centre isn't ruled out.", "HSE06 often makes so wide a gap too narrow, by a few tenths of an eV or, in the widest, by over 2 eV, so levels may lie further from one edge or both than is given, and one just inside the true gap may be missed."], "on DD-RSH-CAM": ["Our DFT code then relaxed the perfect cell and eight of the defect's structures in DD-RSH-CAM, on the same lattice. The perfect cell's atoms moved by up to 0.02 Å, which gained 0.02 eV, and the defect's structures were given the same moves beforehand. The valence-band top and the gap of 6.42 eV are DD-RSH-CAM's by our DFT code for the crystal's own cell, whose atoms were relaxed likewise, but on a k-mesh and with its symmetry kept. That widened the gap by 0.10 eV. DD-RSH-CAM's share of exact exchange falls from 100% at short range to 23% at long range, which is the inverse of the crystal's electronic permittivity, and is half way between at 0.3 Å.", "At each structure's end our DFT code searched for a lower electronic state, with the net spin free. The atoms were held in that search, so it can miss a state that is lower only once they have moved. At a charge of −1 it found a state 0.63 eV lower, with a net moment of 2.0 μB, which isn't counted, since a carrier is in a band or a wide orbital there, which gains too much by exchange with itself in so small a cell.", "With r²SCAN, VASP also relaxed the states that are stable or nearly so in a larger supercell, of 200 atoms whose images lie 14.2 Å apart, and corrected them likewise. That changed their energies by −0.10 eV at +1 and −0.18 eV at 0. DD-RSH-CAM wasn't run in that cell, and its energies at those charges are given the same changes. Any other charge takes the change of the nearest one that was repeated.", "As the Fermi level rises through the gap, the defect's charge goes from +1 to 0. (+1/0) lies 5.05 eV above the valence-band top and 1.37 eV below the conduction-band bottom. No negative state was found to be stable in the gap (though the crossing (0/−2) lies only 0.28 eV inside the conduction band).", "Counting from the valence-band top, the study from r²SCAN's energies, in HSE06's gap of 5.3 eV, has (+1/0) at 4.32 eV. That puts (+1/0) 1.00 eV below HSE06's conduction-band bottom.", "At a charge of +1, it has 6 O at 2.12 Å, where Al had 6 O at 1.90 Å. At a charge of 0, with one unpaired electron and 94% of the atoms' spin on one Ce, it has 6 O at 2.18 Å, where Al had 6 O at 1.90 Å.", "The defect's own relaxation in DD-RSH-CAM gained 0.04 eV at +1, 0.03 eV at 0, 0.17 eV at −1, 0.06 eV at −2 and 0.08 eV at −3.", "At a charge of 0 the defect can capture a hole from the valence-band top, which frees 5.05 eV. The atoms then move, by 1.6 amu^½ Å in mass-weighted distance, and give 1.11 eV to phonons, so the emission peaks at 3.93 eV. Of that relaxation, 0.41 eV is the correction for the cell's size, mostly for the ions' polarisation beyond it. The motion and its forces are only those within the cell. By the forces that set off that motion, the phonons' mean energy is 91 meV, and so the Huang–Rhys factor is 12. That makes the band 0.75 eV wide at half its height in the cold, and 0.77 eV at 300 K. The two states' parabolas cross 3.5 eV up, which is the classical barrier to capture without light. Any error in DD-RSH-CAM's gap passes into these energies. Stiff modes rule the phonons' mean energy, so the Huang–Rhys factor is a lower bound. This isn't the light of a transition within Ce's own d or f shells, which wasn't calculated. This hybrid's light, as it's calculated here, wasn't checked against measurement.", "Where Ce has a partly filled d or f shell, its levels are less sure, since its starting structures and spins come from semilocal functionals, and a hybrid too can misplace such a shell. Spin–orbit coupling is left out, though it is strong in the f shell of Ce. Much of the conduction-band bottom lies on La, whose 4f levels r²SCAN misplaces, so the defect's levels are less sure than usual. At a charge of −1 the extra electrons spread widely from each of the search's usual starting structures that settled in PBEsol, whose conduction band lies too low. So three distorted starting structures were relaxed again at a k-point where that band lies 0.26 eV higher. The lowest structure that kept those electrons localised wasn't the best at that charge back at the usual k-point. A DX centre isn't ruled out.", "In our tests on oxides of Zn, Cd or main-group metals, DD-RSH-CAM's gap was usually wider than the measured one, in nine of them by 0.7 eV on average. So this gap may be too wide, and levels may lie nearer one edge or both than is given."]}, "run_times": ["HSE06 single point, with a search for lower states, in our DFT code, 2 runs (80 atoms): 220 to 240 s each on 8 vCPUs (AMD EPYC, Intel Xeon).", "HSE06 relaxation, with a search for lower states, in our DFT code, 7 runs (80 atoms): 300 to 6,660 s each on 8 vCPUs (AMD EPYC, Intel Xeon).", "HSE06 band edges of the host in our DFT code (10 atoms): 9 s on 16 vCPUs (AMD EPYC).", "HSE06 relaxation of the host's own cell in our DFT code (10 atoms): 35 s on 8 vCPUs (Intel Xeon).", "HSE06 band edges of the host in our DFT code (10 atoms): 36 s on 8 vCPUs (Intel Xeon).", "DD-RSH-CAM single point, with a search for lower states, in our DFT code, 2 runs (80 atoms): 349 to 536 s each on 8 vCPUs (AMD EPYC, Intel Xeon).", "DD-RSH-CAM relaxation, with a search for lower states, in our DFT code, 9 runs (80 atoms): 354 to 18,086 s each on 8 vCPUs (AMD EPYC, Intel Xeon).", "DD-RSH-CAM band edges of the host in our DFT code (10 atoms): 19 s on 16 vCPUs (AMD EPYC).", "DD-RSH-CAM relaxation of the host's own cell in our DFT code (10 atoms): 54 s on 8 vCPUs (Intel Xeon).", "DD-RSH-CAM band edges of the host in our DFT code (10 atoms): 38 s on 8 vCPUs (AMD EPYC).", "HSE06 single point of a reference in our DFT code, 2 runs (1 atoms): 11 to 25 s each on 8 vCPUs (AMD EPYC).", "r²SCAN single point, with a search for lower states, in our DFT code, 3 runs (80 atoms): 42 to 119 s each on 8 vCPUs (AMD EPYC, Intel Xeon).", "r²SCAN single point of a reference in our DFT code, 2 runs (1 atoms): 3 s each on 8 vCPUs (AMD EPYC).", "G₀W₀ of the host in our DFT code (10 atoms): 23 s on 16 vCPUs (Intel Xeon).", "G₀W₀ of a doped supercell in our DFT code (80 atoms): 55 s on 16 vCPUs (AMD EPYC)."]}